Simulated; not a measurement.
{"formula": "Fe2CuAl2", "space_group": "R-3m", "property": "relaxed structure and formation energy", "method": {"name": "r²SCAN", "program": "dft", "known_error": "On magnetic metals in our tests, it missed measured formation enthalpies by 0.08 eV per atom and volumes by 2% on average. Its competing phases and elements may have used any of our builds. Put on one zero, their energies agreed within 0.13 meV per atom in nine of ten, but about one magnetic run in fifty ended in another state."}, "notes": ["A learned potential took the relaxation's first steps, and DFT finished it. No distortion of lower symmetry was looked for, except any that an order of spins or orbitals brings, so the crystal may be unstable against one.", "The hull is built from a list of measured and predicted phases of these elements, in the same method. Most of those were relaxed by a learned potential and then loosely by DFT, which in a few left the potential's cell as it was.", "In our tests the cohesive energies of 22 transition metals missed by 0.4 eV per atom on average, and a compound carries its elements' errors in proportion.", "The states at the Fermi level are averaged over about 0.1 eV.", "The formation energy is relative to ferromagnetic bcc Fe, fcc Cu and fcc Al.", "Our list of phases has no other structure of this formula, so none was compared.", "r²SCAN puts the magnetic metals Cr, Fe and Co too low in energy beside many of their compounds, so one that has been made can seem unstable, most of all where that element is among its competing phases. In our tests, the formation energies of CoSb, Co₂P, Zr₂Co, HfCo₂, FeGe, FeSi and Cr₃Si lay about 0.1 to 0.2 eV per atom above measured ones, but those of Pt's alloys with Cr or Fe (CrPt₃, FePt, FePt₃ and Fe₃Pt) lay about as far below.", "r²SCAN can give a metal moments that are too large, or that the real one lacks, and can choose the wrong order."], "structure": {"cell": {"a": 4.086, "c": 13.001}, "sites": [["Fe", "6c", 0, 0, 0.193], ["Cu", "3a", 0, 0, 0], ["Al", "6c", 0, 0, 0.3977]], "relaxed_in": "r²SCAN", "before_relaxation": {"source": "a calculated one from the Alexandria database", "space_group": "R-3m", "cell": {"a": 4.071, "c": 13.084}, "sites": [["Fe", "6c", 0, 0, 0.1946], ["Cu", "3a", 0, 0, 0], ["Al", "6c", 0, 0, 0.4004]]}}, "values": {"formation_energy_eV_per_atom": -0.195, "energy_above_hull_meV_per_atom": 43, "cohesive_energy_eV_per_atom": 4.28, "band_gap_eV": 0.0, "states_at_fermi_level_per_eV_per_atom": 0.37, "unenhanced_sommerfeld_coefficient_mJ_per_K2_per_mol_of_atoms": 0.86, "density_g_per_cm3": 6.08, "volume_Å3_per_atom": 12.53, "magnetic_order": "antiferromagnetic", "kind_of_order_is_decided_in_this_method": true, "net_moment_μB_per_formula_unit": 0.0, "dimensions_of_bonding": 3, "is_polar": false, "nearest_neighbours_Å": {"Fe–Fe": 2.46, "Cu–Al": 2.5}, "neighbours": {"Fe": "3 Fe at 2.46 Å, 1 Cu at 2.51 Å and 7 Al (3 at 2.56, 1 at 2.66 and 3 at 2.89 Å)", "Cu": "6 Al at 2.50 Å and 2 Fe at 2.51 Å", "Al": "3 Cu at 2.50 Å, 7 Fe (3 at 2.56, 1 at 2.66 and 3 at 2.89 Å) and 4 Al (1 at 2.66 and 3 at 2.89 Å)"}, "lowest_mixture_of_other_formulas": [{"formula": "Fe2Al", "space_group": "P-3m1", "share_of_atoms": 0.442, "formation_energy_eV_per_atom": -0.227, "structure_is_from": "Alexandria"}, {"formula": "FeCuAl2", "space_group": "P4/mmm", "share_of_atoms": 0.421, "formation_energy_eV_per_atom": -0.254, "structure_is_from": "Alexandria"}, {"formula": "Cu9Al4", "space_group": "P-43m", "share_of_atoms": 0.137, "formation_energy_eV_per_atom": -0.23, "structure_is_from": "the Materials Project"}], "energy_above_that_mixture_meV_per_atom": 43}, "run_times": {"relaxation_and_ground_state": ["The learned potential PET-OMat, first guess at the structure, which DFT may not use (5 atoms): 9 s on 4 vCPUs (AMD EPYC).", "r²SCAN single point, 8 runs: from 5 s (5 atoms, 196 k-points, spin-polarised) to 13 s (5 atoms, 1,600 k-points, spin-polarised) on 4 vCPUs, summing to 70 s.", "r²SCAN single point, 5 runs (10 atoms, spin-polarised): from 7 s (350 k-points, light settings) to 23 s (722 k-points) on 16 vCPUs, summing to 64 s.", "r²SCAN relaxation, 3 runs (spin-polarised): from 7 s (5 atoms, 675 k-points, 6 steps) to 30 s (10 atoms, 288 k-points, 7 steps) on 16 vCPUs, summing to 50 s.", "r²SCAN single point with band energies (10 atoms, 722 k-points, bands at 208 k-points, spin-polarised): 13 s on 16 vCPUs (AMD EPYC).", "Together these used 39 vCPU-minutes."]}}